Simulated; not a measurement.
{"formula": "Cs2TlBaBr6", "space_group": "P2_1/c", "property": "orbital make-up of the electronic states", "method": {"name": "r²SCAN+rVV10, with Löwdin's projections of the states", "program": "our DFT code", "known_error": "In our tests on 61 crystals, our DFT code and VASP agreed within 0.05 eV on a centre and 1 point on a share nine times in ten, but another choice of orbitals often changes a share by 10 to 60% of itself, and typically moves a centre by 0.1 eV, or by 0.3 for an early metal's d and 0.7 for a metal's p."}, "notes": ["Our DFT code projects the states on free atoms' orbitals, made orthogonal by Löwdin's method, and our own script averages over energy, so counts and shares are approximate.", "A shell's centre is the mean energy of the middle 80% of its filled states, over all its element's atoms, and its marks are the means around their 10% and 90% points. Its count includes its share of the bonds, so a formally empty shell has one too.", "Energies are from the valence-band top, and states are counted down to −17 eV. A shell may have gaps between its marks, so its centre is a mean and needn't be a level. Weight in a distant band can pull a mark far out, and the centre too.", "The shares of the highest filled and the lowest empty state are means over any states that are degenerate with them. Those within 0.3 eV can differ, since a flatter band nearby can outweigh that state.", "The rest of the states lies in shells that aren't named, such as most elements' outer s, or in no orbital, as between the atoms. Most metals' empty p shells aren't projected on, so their neighbours' counts and shares take in part of that weight.", "The empty d shell of Ba is projected on for the shares, and not for the counts.", "The empty d shell of Cs isn't projected on, so the other atoms' shares take in part of that weight.", "The d shell of Ba is wide enough to take in part of the neighbours' states, so its weight in the filled states can be too high.", "These states are calculated without spin–orbit coupling, which would split Ba 5p, Br 4p, Cs 5p and Tl 6p.", "The remaining notes are on the crystal's structure and ground state.", "r²SCAN+rVV10 can choose the wrong magnetic order, or give one to a crystal that really has none."], "caution": "The crystal's structure or ground state is in some doubt; see the notes after the results.", "values": {"filled_shells": {"Cs 5p": {"electrons_per_atom": 6.0, "centre_eV": -7.55, "lower_mark_eV": -7.6, "upper_mark_eV": -7.5}, "Tl 6s": {"electrons_per_atom": 1.6, "centre_eV": -4.58, "lower_mark_eV": -6.7, "upper_mark_eV": 0.0}, "Tl 6p": {"electrons_per_atom": 1.2, "centre_eV": null, "lower_mark_eV": null, "upper_mark_eV": -2.6}, "Ba 5p": {"electrons_per_atom": 6.0, "centre_eV": -12.16, "lower_mark_eV": -12.9, "upper_mark_eV": -12.1}, "Br 4p": {"electrons_per_atom": 5.6, "centre_eV": -1.98, "lower_mark_eV": -3.1, "upper_mark_eV": -1.5}}, "shares_within_0.3_eV_of_the_valence_band_top_percent": {"Br 4p": 56, "Tl 6s": 35, "Ba 5d": 4, "the rest": 5}, "shares_within_0.3_eV_of_the_conduction_band_bottom_percent": {"Br 4p": 54, "Tl 6s": 37, "Ba 5d": 3, "the rest": 5}, "shares_of_the_highest_filled_state_percent": {"Br 4p": 58, "Tl 6s": 35, "Ba 5d": 2, "the rest": 6}, "shares_of_the_lowest_empty_state_percent": {"Br 4p": 52, "Tl 6s": 38, "Ba 5d": 6, "the rest": 5}}, "structure": {"cell": {"a": 7.842, "b": 8.674, "c": 14.154, "beta": 122.7}, "sites": [["Cs", "4e", 0.214, 0.0852, 0.7485], ["Tl", "2a", 0, 0, 0], ["Ba", "2d", 0.5, 0, 0.5], ["Br", "4e", 0.1252, 0.1982, 0.4558], ["Br", "4e", 0.2728, 0.6802, 0.4585], ["Br", "4e", 0.3235, 0.0116, 0.2407]], "relaxed_in": "r²SCAN+rVV10", "starting_structure": "a calculated one from the Alexandria database"}, "ground_state": {"method": "r²SCAN+rVV10", "program": "our DFT code", "energy_above_hull_meV_per_atom": 97, "magnetic_order": "antiferromagnetic"}, "notes_on_the_results": {"notes": ["Part of Tl 6p lies far down, among the s bands, which pull its lower mark down to −14.4 eV, and can pull its centre too, which comes out at −5.84 eV, so neither is given as a value.", "The highest energy at which Cs 5p holds most of the states is −7.45 eV, and the next band begins 1.70 eV above that. The highest energy at which Ba 5p holds most of the states is −12.10 eV, and the next band begins 1.25 eV above that.", "The remaining notes are on the crystal's structure and ground state.", "The ground state's band edges weren't searched for again with spin–orbit coupling, so its gap with that may be too wide.", "In r²SCAN+rVV10, a gap as narrow as this crystal's is often half the real one, or less.", "By the formula's charges, its Tl has a partly filled s shell, so in the real crystal those ions may split into two valences, and have no moments. In our tests the lowest forms of BaBiO₃, SrBiO₃ and BiO₂ had two Bi sites and no moments."]}, "run_times": {"this_property": ["Our DFT code, r²SCAN+rVV10 single point with density of states, 2 runs (40 atoms, 36 k-points, 175-point k-mesh for the density of states, spin-polarised): 6.4 to 7.7 min each on 16 vCPUs (Intel Xeon).", "Of these, the runs added for the analysis of the shells (methods run: r²SCAN+rVV10) used 1.7 vCPU-hours.", "Of these, the runs added for the analysis of the band edges (methods run: r²SCAN+rVV10) used 2.1 vCPU-hours.", "A calculation may also rest on runs that weren't added for it."]}}